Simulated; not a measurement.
{"formula": "MnCr2S4", "space_group": "Fd-3m", "property": "relaxed structure and ground state", "method": {"name": "r²SCANh", "program": "dft", "in_general": "The crystal is relaxed with density functional theory in a plane-wave PAW code, using r²SCANh, a hybrid of r²SCAN with a tenth of exact exchange, with spin. DFT starts from a learned potential's guess (PET-MAD or PET-OMat) where that lies near the starting structure, and from the starting structure too where the guess goes far. A few collinear magnetic orders are tried wherever a moment survives, and the relaxation keeps the starting symmetry unless such an order lowers it. All this is at 0 K, for perfectly ordered crystals, without zero-point energy, spin–orbit coupling, a Hubbard U or long-range dispersion forces. Here r²SCAN relaxes each crystal first and searches its magnetic orders. r²SCANh then relaxes it again on a coarser k-mesh, and its energy is corrected to the usual mesh by the change that r²SCAN shows between the two. That leaves an error of about 2 meV per atom in an insulator, and up to 20 in a metal. Where both functionals give a crystal no moments and a gap of over 0.15 eV, and r²SCAN shows that the coarser mesh displaces its structure, that is corrected in the same way."}, "caution": "Some of these results are doubtful; see the notes after them.", "values": {"volume_Å3_per_atom": 18.63, "density_g_per_cm3": 3.66, "formation_energy_eV_per_atom": -1.2, "band_gap_eV": 1.87, "least_direct_gap_eV": 2.35, "magnetic_order": "ferromagnetic", "net_spin_moment_μB_per_formula_unit": 11.0, "largest_atomic_spin_moment_μB": 4.25}, "structure": {"origin_choice": 2, "cell": {"a": 10.142}, "sites": [["Mn", "8a", 0.125, 0.125, 0.125], ["Cr", "16d", 0.5, 0.5, 0.5], ["S", "32e", 0.2615, 0.2615, 0.2615]], "relaxed_in": "r²SCANh", "starting_structure": "a measured one from the Crystallography Open Database", "before_relaxation": {"space_group": "Fd-3m", "origin_choice": 2, "cell": {"a": 10.11}, "sites": [["Mn", "8a", 0.125, 0.125, 0.125], ["Cr", "16d", 0.5, 0.5, 0.5], ["S", "32e", 0.2613, 0.2613, 0.2613]]}}, "measured": ["Measured at an unlisted temperature: a = 10.110 Å (Raccah et al., Journal of Applied Physics, 1966; COD 9012044). The relaxed volume is 0.9% larger. In the measured cell, the relaxed fractional coordinates put every atom within 0.01 Å of its measured place."], "notes_on_the_results": {"notes": ["Relaxed MnCr₂S₄: space group Fd-3m, 14 atoms in the primitive cell, 18.63 Å³ per atom, 3.66 g/cm³", "Neighbours: Mn has 4 S at 2.40 Å [MnS₄ tetrahedron]. Cr has 6 S at 2.42 Å [CrS₆ octahedron, angles 84 to 96°]. S has 1 Mn at 2.40 Å and 3 Cr at 2.42 Å. The shortest Cr–Cr distance is 3.59 Å.", "Formation energy: −1.200 eV per atom, from antiferromagnetic δ-Mn (space group Im-3m, not its usual form), antiferromagnetic bcc Cr (space group Im-3m) and orthorhombic S₈ (space group Fddd).", "Magnetism: ferromagnetic, with a net moment of 11.00 μB per formula unit (μ₀M = 0.983 T). The moments within atomic spheres, whose radii are about 0.4 of each atom's shortest bond and so grow with it, are Mn 4.25, Cr 2.92, S −0.07 μB. r²SCAN searched the magnetic orders from eight collinear starts, and its best with opposed spins was then relaxed in r²SCANh too. In r²SCANh that lies 2.8 meV per Mn or Cr atom above parallel spins. r²SCAN favours opposed spins, so an order that wasn't run in r²SCANh may lie lower than either. So that difference isn't given as the energy between orders. In r²SCAN itself, the best order with opposed spins lies 5.0 meV per Mn or Cr atom below parallel spins.", "r²SCAN had relaxed the crystal to 18.42 Å³ per atom.", "In our tests HSE06 gave gaps of over 1 eV to several magnetic chalcogenides of V to Ni that may really be metals. So this one's gap may be false too, and its energy and structure are less sure than usual.", "Band gap (r²SCANh): 1.87 eV, indirect, from Γ to X. Both edges belong to the majority spin. The least direct gap within one spin is 2.35 eV, at a point near k = (0.78, 0, 0). On this structure r²SCAN's gap is 1.18 eV, and its least direct gap within one spin is 1.54 eV. Here k is in the reciprocal axes of the conventional cell."], "on_the_method": {"caveats": ["In our tests HSE06 gave gaps of over 1 eV to several magnetic chalcogenides of V to Ni that may really be metals. So this one's gap may be false too, and its energy and structure are less sure than usual."]}}, "run_times": {"this_calculation": ["r²SCAN single point, 15 runs (14 atoms, spin-polarised): from 4 s (3×3×3 k-mesh, light settings) to 19 s (6×6×6 k-mesh) on 4 vCPUs (AMD EPYC), summing to 2.0 min.", "r²SCAN relaxation (14 atoms, 4×4×4 k-mesh, spin-polarised, 5 steps): 11 s on 4 vCPUs (AMD EPYC).", "r²SCAN relaxation (14 atoms, 4×4×4 k-mesh, spin-polarised, 4 steps): 12 s on 16 vCPUs (AMD EPYC).", "r²SCANh single point, 2 runs (14 atoms, 3×3×3 k-mesh, spin-polarised): 28 to 35 s each on 16 vCPUs (Intel Xeon).", "PBEsol+U single point, 2 runs (14 atoms, 2×2×2 k-mesh, spin-polarised): 4 s each on 4 vCPUs (AMD EPYC).", "r²SCANh single point, 2 runs (14 atoms, 3×3×3 k-mesh, spin-polarised): 29 to 52 s each on 16 vCPUs (AMD EPYC).", "r²SCANh relaxation, 2 runs (14 atoms, 3×3×3 k-mesh, spin-polarised, 4 steps): 44 to 45 s each on 16 vCPUs (AMD EPYC).", "r²SCAN single point with band energies (14 atoms, 6×6×6 k-mesh, bands at 20 k-points, spin-polarised): 9 s on 16 vCPUs (AMD EPYC).", "r²SCAN single point with band energies (14 atoms, 6×6×6 k-mesh, bands at 8 k-points, spin-polarised): 12 s on 4 vCPUs (AMD EPYC).", "r²SCANh single point with band energies (14 atoms, 3×3×3 k-mesh, bands at 3 k-points, spin-polarised): 60 s on 16 vCPUs (Intel Xeon).", "Together these used 94 vCPU-minutes."]}}